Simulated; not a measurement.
{"formula": "PdCrTaO6", "space_group": "P4_2nm", "property": "band gap", "method": {"name": "HSE06, without phonons or spin–orbit coupling, but for the values that name the coupling", "program": "dft", "known_error": "In our tests on 44 magnetic insulators of 3d metals, HSE06 missed the measured gap, mostly an edge of absorption, by 0.7 eV on average, and was usually too wide."}, "notes": ["Whether the gap is direct is judged in the zone of the magnetic cell, which is twice as large as the crystal's primitive cell and folds its bands.", "That is with the moments along c, and is only an estimate, since a magnet's band edges may be other states in the two methods.", "The remaining notes are on the crystal's structure and ground state.", "r²SCAN+U can choose the wrong magnetic order, or give one to a crystal that really has none."], "structure": {"cell": {"a": 4.612, "c": 9.13}, "sites": [["Pd", "2a", 0, 0, 0], ["Cr", "2a", 0, 0, 0.3339], ["Ta", "2a", 0, 0, 0.6654], ["O", "4c", 0.1934, 0.1934, 0.1695], ["O", "4c", 0.1955, 0.1955, 0.5022], ["O", "4c", 0.1974, 0.1974, 0.8293]], "relaxed_in": "r²SCAN+U (U = 1 eV on Cr)", "starting_structure": "a calculated one from the Alexandria database"}, "values": {"band_gap_eV": 1.87, "gap_type": "indirect", "least_direct_gap_eV": 1.98, "band_gap_with_spin_orbit_eV": 1.87, "sizes_of_the_largest_moments_within_atomic_spheres_μB": {"Cr": 2.41}}, "ground_state": {"method": "r²SCAN+U", "program": "dft", "energy_above_hull_meV_per_atom": 15, "band_gap_eV": 0.7, "band_gap_with_spin_orbit_eV": 0.7, "magnetic_order": "antiferromagnetic"}, "notes_on_the_results": {"notes": ["Spin–orbit coupling doesn't change the gap in r²SCAN+U on this structure, and so is taken not to change HSE06's."]}, "run_times": {"this_property": ["HSE06 single point with band energies (36 atoms, 45 k-points, bands at 11 k-points, spin-polarised): 2.3 min on 32 vCPUs (AMD EPYC)."]}}